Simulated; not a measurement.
{"formula": "Nb2V3Fe", "space_group": "P6_3/mmc", "property": "plasma frequency and Fermi velocity", "method": {"name": "r²SCAN", "program": "The DFT code and BoltzTraP2 26.3.1", "known_error": "In our tests on 28 metals, its plasma frequencies missed the measured ones by 13% in the median and were mostly too high, most of all in the magnets Fe and FeSn, at 1.7 and 2.6 times the measured."}, "notes": ["BoltzTraP2 interpolated the bands from 630 irreducible k-points. The sums over the Fermi surface are at 300 K, without spin–orbit coupling. The plasma frequency is Drude's, unscreened. All electrons are taken to have one mean free path λ, which isn't calculated. Correlations that make electrons heavier are left out.", "These are the figures of the magnetic order that is given, and can change much with that order.", "The remaining notes are on the crystal's structure and ground state.", "r²SCAN can give a metal moments that are too large, or that the real one lacks, and can choose the wrong order."], "structure": {"cell": {"a": 5.016, "c": 8.055}, "sites": [["Nb", "4f", "1/3", "2/3", 0.0581], ["V", "6h", 0.8318, 0.6636, 0.25], ["Fe", "2a", 0, 0, 0]], "relaxed_in": "r²SCAN", "starting_structure": "a calculated one from the Open Quantum Materials Database"}, "values": {"plasma_frequency_eV": 3.31, "rms_fermi_velocity_1e5_m_per_s": 2.89, "resistivity_times_mean_free_path_1e-16_ohm_m2": 14.3, "lowest_plasma_frequency_eV": 3.03, "highest_plasma_frequency_eV": 3.81, "resistivity_times_mean_free_path_along_best_axis_1e-16_ohm_m2": 12.4, "resistivity_times_mean_free_path_along_worst_axis_1e-16_ohm_m2": 15.6, "spin_polarisation_of_current_percent": -4}, "ground_state": {"method": "r²SCAN", "program": "dft", "energy_above_hull_meV_per_atom": 0, "magnetic_order": "ferromagnetic"}, "notes_on_the_results": {"notes": ["The plasma frequency is 3.03 eV in the ab plane and 3.81 along c, with a root mean square of 3.31.", "The resistivity times λ is 15.6 × 10⁻¹⁶ Ω m² in the ab plane and 12.4 along c, with a harmonic mean of 14.3.", "The mean plasma frequency is 2.29 eV for the majority spin and 2.39 eV for the minority spin, which add in squares. In these sums the two spins have 0.49 and 0.25 states per eV and atom, with root-mean-square velocities of 2.45 and 3.61 × 10⁵ m/s. With one relaxation time, the current's spin polarisation is 4%, in favour of the minority spin."]}, "run_times": {"this_property": ["r²SCAN single point with band energies, 8 runs (12 atoms, 600 k-points, spin-polarised): from 16 s (bands at 48 k-points) to 42 s (bands at 320 k-points) on 16 vCPUs (AMD EPYC), summing to 4.0 min.", "BoltzTraP2, band interpolation and Boltzmann transport, 4 runs (12 atoms): from 6 s (20 bands, 259 irreducible k-points) to 12 s (20 bands, 630 irreducible k-points) on 4 vCPUs (AMD EPYC), summing to 33 s.", "Together these used 66 vCPU-minutes."]}}